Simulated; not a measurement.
{"formula": "Ba13Sn8Si6As22", "space_group": "I-42m", "property": "point defect", "of": {"defect": "As vacancy", "site": ["As", "8i", 0.1695, 0.1695, 0.9738]}, "method": {"name": "HSE06 supercell at one k-point, with the atoms held where r²SCAN+rVV10 left them after a search in PBEsol, and corrected for its size", "program": "VASP 6.6.1, with our DFT code for the band gap and the permittivities, and pydefect 0.10.1 for the correction", "known_error": "Seven anion vacancies' levels were 0.5 eV from measured ones on average."}, "notes": ["Charges from +3 to −1 were calculated, in a supercell of 49 atoms whose images lie 12.3 Å apart. There, at one mean-value k-point, away from Γ, VASP relaxed 15 defect structures with PBEsol, and then, with r²SCAN+rVV10, the best at each charge that the defect held. A relaxation stops, often at its first step in the second functional, once it is predicted to gain under 4 meV more in the first or 8 meV in the second, and that gain is counted. One that runs out of steps may have up to 50 meV left. The size correction (after Kumagai and Oba) uses a static permittivity taken as 20 to 23 by axis. In our DFT code's perturbation theory with r²SCAN a polar vibration is too near zero in frequency to fix the permittivity, and that vibration is taken as real and very soft. Of three sites it is on the one that is lowest at a charge of +3, by 0.32 and 0.33 eV in PBEsol. Its other charges were started only there, and on another site its levels may differ. Of the five sites that As has, only three were calculated.", "Only the nearest neighbours are listed, so longer bonds may be left out."], "caution": "The crystal's structure or ground state is in some doubt; see the notes after the results.", "values": {"host_band_gap_eV": 1.18, "stable_charges": [1, -1], "further_charges_may_be_stable": true, "transition_levels": [{"charges": "+1/-1", "above_valence_band_eV": 0.87, "below_conduction_band_eV": 0.31}]}, "structure": {"cell": {"a": 14.488, "c": 13.624}, "sites": [["Ba", "2a", 0, 0, 0], ["Ba", "8i", 0.1675, 0.1675, 0.326], ["Ba", "16j", 0.1255, 0.367, 0.5844], ["Sn", "16j", 0.0497, 0.2279, 0.8334], ["Si", "4d", 0, 0.5, 0.25], ["Si", "8i", 0.0846, 0.0846, 0.5994], ["As", "4e", 0, 0, 0.2844], ["As", "8g", 0.1868, 0, 0.5], ["As", "8i", 0.1695, 0.1695, 0.9738], ["As", "8i", 0.1791, 0.1791, 0.6981], ["As", "16j", 0.0922, 0.3982, 0.3444]], "relaxed_in": "r²SCAN+rVV10", "starting_structure": "a measured one from the Crystallography Open Database"}, "ground_state": {"method": "r²SCAN+rVV10", "program": "our DFT code", "energy_above_hull_meV_per_atom": 0, "magnetic_order": "none"}, "notes_on_the_results": {"notes": ["VASP then ran HSE06 on three of the defect's structures and on the perfect cell, with the atoms held. Those are the states that were stable in r²SCAN or might become so, and the hybrid hasn't tested any other charge. The valence-band top is the perfect cell's highest level, moved by r²SCAN's step from its k-point to the true top, and the gap of 1.2 eV is HSE06's by our DFT code. These values leave out spin–orbit coupling, which narrows the ground state's gap by 0.02 eV.", "As the Fermi level rises through the gap, the defect's charge goes from +1 to −1. (+1/−1) lies 0.87 eV above the valence-band top and 0.31 eV below the conduction-band bottom. It takes more than one electron at once, but there the charge 0 lies 0.03 eV higher, so near that a negative U isn't shown.", "Counting from the valence-band top, the study from r²SCAN+rVV10's energies, in the same gap, has (+1/−1) at 0.84 eV.", "At a charge of +1, its 2 nearest Sn (at first 2.72 Å away) move about 0.3 Å inwards. At a charge of −1, one Sn atom nearby moves 1.5 Å towards the site, and then has 2 As at 2.73 to 3.17 Å and 1 Sn at 2.95 Å.", "The remaining notes are on the crystal's structure and ground state.", "At its size, the gap in r²SCAN+rVV10 is typically 20 to 40% too narrow, by our tests, and can be under half the real one."]}, "run_times": {"this_property": ["Our DFT code, r²SCAN single point (49 atoms, 2×2×2 k-mesh): 42 s on 4 vCPUs (AMD EPYC).", "Our DFT code, r²SCAN single point (49 atoms, 3×3×3 k-mesh): 23 s on 16 vCPUs (AMD EPYC).", "Our DFT code, r²SCAN single point with band energies, 4 runs (49 atoms): from 41 s (3×3×3 k-mesh, bands at 4 k-points) to 87 s (2×2×2 k-mesh, bands at 30 k-points) on 16 vCPUs, summing to 4.3 min.", "Our DFT code, HSE06 single point with band energies (49 atoms, 4 k-points, bands at 1 k-point): 15 min on 32 vCPUs (Intel Xeon).", "Our DFT code, r²SCAN DFPT Γ-point phonons, permittivity and Born charges with their ground state (49 atoms, 3×3×3 k-mesh, further k-points of its own for the field's response): 40 min on 16 vCPUs (Intel Xeon).", "Our DFT code, r²SCAN DFPT Γ-point phonons with their ground state (49 atoms, 4×4×4 k-mesh): 44 min on 16 vCPUs (Intel Xeon).", "pydefect, finite-size charge corrections, 16 runs: 2 to 3 s each on 4 vCPUs (AMD EPYC), summing to 33 s.", "Its runs, timed or not, include those on the perfect crystal, and the semilocal search for the defect's structures."]}}